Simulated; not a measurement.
{"material": "amorphous Ge₂₀Se₄₈S₃₂", "family": "selector and phase-change alloys", "design": {"base": "Se", "second": "S", "second_percent": 32, "third": "Ge", "third_percent": 20, "fourth": null, "fourth_percent": 0}, "nominal_atomic_percent": {"Ge": 20.0, "S": 32.0, "Se": 48.0}, "method": "One cell of this glass, which learned potentials quenched from the melt and DFT then relaxed. One cell's values scatter about the glass's. The melts were cooled under a load, which was chosen to bring six trial glasses near their measured densities. So fast a quench leaves more disorder than a real glass has, and the composition may really crystallise or unmix. VASP then calculated the cells in r²SCAN+rVV10 at one k-point, without spin. A cell counts as relaxed if no force is over 0.15 eV/Å. A learned potential proposes how the ions follow a strain or a field, and directions in which it slides are pinned. That can leave one cell's modulus a fifth too high. The moduli are Voigt's averages, an upper bound. Neighbours are counted within 0.4 Å of the sum of their covalent radii but not across four-membered rings, and their means are over the atoms. The mean bond length averages each kind of bond's median. The formation energy is from the elements' crystals and molecules, whose runs had their own cutoff and k-meshes, with no correction. The electrons' responses are plain r²SCAN's. The spectrum is of independent electrons on a finer mesh, with the empty bands raised by HSE06's shift. Tauc's line is fitted where α is 100,000 to 400,000 per cm. The index is at 1550 nm, from that spectrum alone. The index leaves out the defects' absorption, below the Tauc gap or under 0.25 eV in r²SCAN. A nearly gapless cell's index can be a fifth from the others'.", "check_against_measurements": {"summary": "Against measurements on chalcogenide films and glasses, this method's mean error, and its root-mean-square error in a change, were: density 3% low and 4% (32 cases, and 1 with no value); Young's modulus 14% low and 20% (32 cases); index 7% high and 11% (18 cases); dielectric constant κ 4% high and 24% (8 cases, and 2 with no value); Tauc gap 22% low and 29% (27 cases). Over amorphous materials of all sorts, they were 1% high and 2% for 50 bond lengths, and 1% high and 13% for 53 coordination numbers. Between like materials the Tauc gap did no better than predicting no change. There were too few cases to judge dielectric constant κ. No formation energy or thermal conductivity was compared.", "properties": {"density": {"bar": "met", "least_change_taken_as_resolved": "10%"}, "Young's modulus": {"bar": "missed, with an error in a change of 20%, against a bar of 13% and 44% for predicting no change", "least_change_taken_as_resolved": "22%"}, "refractive index": {"bar": "missed, with an error in a change of 11%, against a bar of 3.5% and 22% for predicting no change", "least_change_taken_as_resolved": "13%"}, "mean bond length": {"bar": "missed, with an error in a change of 2.7% among films, against a bar of 2% and 22% for predicting no change", "least_change_taken_as_resolved": "4%"}, "mean coordination number": {"bar": "missed, with an error in a change of 13% (15% among films), against a bar of 10% and 69% for predicting no change", "least_change_taken_as_resolved": "17%"}}, "failed": {"Tauc gap, between like materials": "an error in a change of 29%, against a bar of 9% and 24% for predicting no change"}}, "atoms_in_the_cell": {"Ge": 20, "S": 32, "Se": 48}, "density_g_per_cm3": 3.532, "youngs_modulus_gpa": 11.539, "mean_coordination": 2.4, "mean_bond_length_angstrom": 2.298, "formation_energy_ev_per_atom": -0.119, "static_dielectric_constant": 6.577, "refractive_index": 2.301, "tauc_gap_ev": 1.914, "bulk_modulus_gpa": 10.19, "shear_modulus_gpa": 4.4, "electronic_dielectric_constant": 5.297, "hse06_gap_between_levels_at_gamma_ev": 2.316, "failures": [], "structure_from_the_learned_potential": {"cubic_cell_side_angstrom": 14.39, "positions_angstrom": {"Ge": [[9.575, 7.877, 4.484], [11.216, 10.533, 3.283], [11.301, 4.91, 0.934], [12.875, 2.24, 5.332], [7.561, 6.398, 12.619], [12.606, 13.728, 3.447], [1.689, 13.658, 11.244], [2.902, 5.476, 1.726], [6.02, 3.595, 6.732], [3.267, 8.927, 3.003], [7.294, 8.351, 9.833], [5.624, 5.529, 9.79], [3.668, 10.272, 13.76], [1.866, 2.115, 10.533], [8.57, 12.897, 9.924], [8.1, 5.511, 5.628], [5.403, 7.611, 0.672], [12.33, 7.88, 13.867], [0.093, 5.148, 14.02], [13.402, 8.881, 10.686]], "S": [[10.257, 2.865, 9.559], [8.322, 8.362, 11.831], [7.269, 6.453, 0.457], [10.587, 14.002, 2.417], [10.587, 6.984, 0.504], [8.186, 9.792, 8.352], [5.62, 5.508, 12.008], [12.581, 3.986, 13.764], [12.447, 7.151, 11.738], [11.662, 8.426, 3.931], [12.422, 0.051, 5.573], [3.518, 6.676, 14.356], [8.989, 3.345, 13.203], [8.632, 6.086, 3.527], [9.326, 5.068, 12.208], [11.119, 0.732, 0.782], [3.142, 12.999, 6.792], [5.676, 9.359, 13.748], [7.292, 0.206, 10.709], [13.147, 11.561, 3.692], [4.727, 2.034, 5.756], [6.025, 13.73, 2.225], [7.595, 6.271, 9.1], [5.875, 5.675, 5.911], [12.262, 4.882, 2.953], [0.213, 0.923, 11.477], [11.878, 14.169, 9.476], [1.397, 3.98, 1.003], [4.177, 0.186, 2.075], [11.837, 13.885, 13.767], [5.372, 8.22, 2.817], [7.776, 12.28, 13.072]], "Se": [[2.798, 9.777, 5.166], [10.147, 13.517, 8.259], [5.478, 3.238, 0.73], [14.263, 7.271, 0.638], [0.807, 2.125, 4.827], [4.382, 12.403, 13.067], [2.155, 13.088, 13.515], [11.507, 9.924, 9.658], [4.643, 4.197, 2.689], [5.307, 3.355, 8.995], [9.566, 7.05, 6.698], [11.805, 3.979, 6.594], [13.771, 13.142, 0.384], [1.142, 13.375, 7.747], [0.529, 8.247, 8.921], [4.056, 1.428, 0.252], [2.73, 3.9, 11.809], [11.459, 2.857, 3.494], [10.235, 10.491, 1.091], [6.148, 0.364, 5.61], [11.98, 4.125, 8.904], [0.239, 10.266, 12.242], [9.577, 11.364, 4.789], [2.555, 5.048, 6.405], [2.317, 9.109, 12.13], [1.889, 7.008, 3.265], [4.971, 8.909, 10.048], [8.101, 9.701, 4.037], [12.157, 10.247, 14.151], [9.535, 11.782, 11.795], [2.465, 10.517, 1.437], [1.028, 2.529, 8.364], [11.072, 1.326, 10.851], [8.334, 3.263, 6.302], [2.815, 12.174, 4.82], [14.221, 0.359, 2.007], [7.755, 0.07, 12.877], [12.515, 10.502, 7.614], [7.194, 0.695, 3.545], [1.186, 4.431, 4.599], [1.132, 4.863, 8.249], [13.369, 8.378, 7.152], [9.253, 3.69, 1.02], [6.948, 11.577, 8.778], [0.88, 5.336, 11.748], [1.017, 11.998, 9.637], [3.577, 0.48, 10.461], [3.964, 7.042, 9.026]]}}, "structure_relaxed_by_dft": {"cubic_cell_side_angstrom": 14.338, "positions_angstrom": {"Ge": [[9.584, 7.856, 4.487], [11.183, 10.512, 3.277], [11.258, 4.892, 0.947], [12.779, 2.211, 5.307], [7.548, 6.366, 12.561], [12.521, 13.713, 3.366], [1.674, 13.633, 11.257], [2.893, 5.475, 1.749], [5.952, 3.571, 6.667], [3.27, 8.927, 2.996], [7.289, 8.29, 9.751], [5.597, 5.464, 9.75], [3.689, 10.268, 13.701], [1.86, 2.123, 10.491], [8.576, 12.796, 9.923], [8.063, 5.489, 5.608], [5.404, 7.574, 0.675], [12.271, 7.859, 13.848], [0.098, 5.135, 13.97], [13.345, 8.84, 10.677]], "S": [[10.226, 2.854, 9.467], [8.293, 8.344, 11.767], [7.257, 6.382, 0.456], [10.492, 13.957, 2.349], [10.531, 6.974, 0.555], [8.159, 9.747, 8.265], [5.611, 5.445, 11.971], [12.53, 3.98, 13.7], [12.341, 7.114, 11.717], [11.675, 8.416, 3.944], [12.328, 0.014, 5.523], [3.509, 6.656, 14.306], [8.994, 3.319, 13.14], [8.604, 6.086, 3.513], [9.333, 5.056, 12.163], [11.057, 0.715, 0.691], [3.055, 13.015, 6.753], [5.692, 9.33, 13.708], [7.264, 0.17, 10.633], [13.13, 11.549, 3.576], [4.68, 1.957, 5.731], [6.015, 13.637, 2.192], [7.586, 6.189, 9.058], [5.835, 5.678, 5.888], [12.204, 4.859, 2.979], [0.216, 0.983, 11.51], [11.867, 14.089, 9.565], [1.427, 3.954, 0.974], [4.16, 0.106, 2.037], [11.78, 13.791, 13.66], [5.377, 8.175, 2.825], [7.753, 12.292, 13.086]], "Se": [[2.781, 9.795, 5.145], [10.2, 13.4, 8.286], [5.452, 3.214, 0.73], [14.213, 7.247, 0.661], [0.761, 2.075, 4.797], [4.434, 12.38, 12.983], [2.203, 13.051, 13.506], [11.454, 9.88, 9.65], [4.651, 4.192, 2.694], [5.232, 3.303, 8.925], [9.573, 6.997, 6.692], [11.747, 4.0, 6.539], [13.764, 13.136, 0.323], [1.058, 13.355, 7.737], [0.538, 8.221, 8.938], [4.018, 1.422, 0.258], [2.726, 3.941, 11.724], [11.407, 2.804, 3.421], [10.155, 10.448, 1.109], [6.176, 0.351, 5.61], [11.926, 4.157, 8.846], [0.237, 10.226, 12.235], [9.585, 11.366, 4.807], [2.586, 4.961, 6.33], [2.358, 9.133, 12.037], [1.898, 7.009, 3.293], [4.97, 8.834, 10.051], [8.104, 9.691, 4.064], [12.122, 10.217, 14.178], [9.527, 11.759, 11.843], [2.469, 10.509, 1.418], [0.979, 2.511, 8.332], [11.033, 1.384, 10.833], [8.261, 3.209, 6.223], [2.683, 12.193, 4.795], [14.148, 0.431, 1.939], [7.725, 0.115, 12.807], [12.456, 10.433, 7.593], [7.164, 0.675, 3.515], [1.131, 4.385, 4.571], [1.172, 4.839, 8.183], [13.325, 8.323, 7.151], [9.214, 3.651, 1.016], [6.915, 11.506, 8.802], [0.858, 5.361, 11.697], [0.933, 11.995, 9.646], [3.573, 0.469, 10.445], [3.959, 6.997, 8.984]]}}, "run_times": ["melt and quench on a learned NEP in LAMMPS, and an anneal on PET-MAD-S 1.6, 6 runs (100 atoms): 1,119 to 1,167 s each on 4 vCPUs (AMD EPYC).", "r²SCAN+rVV10 relaxation in VASP, 6 runs (100 atoms): 369 to 3,412 s each on 16 vCPUs (AMD EPYC, Intel Xeon).", "r²SCAN response to a field in VASP, with no result: 72 s on 16 vCPUs (Intel Xeon).", "r²SCAN+rVV10 elastic constants in VASP, 5 runs (100 atoms): 744 to 1,373 s each on 16 vCPUs (AMD EPYC).", "HSE06 levels in VASP, 3 runs (100 atoms): 134 to 218 s each on 16 vCPUs (AMD EPYC, Intel Xeon).", "r²SCAN optical spectrum in VASP, 3 runs (100 atoms): 627 to 694 s each on 16 vCPUs (AMD EPYC).", "r²SCAN response to a field in VASP, 2 runs (100 atoms): 1,980 to 3,710 s each on 16 vCPUs (AMD EPYC).", "r²SCAN+rVV10 force constants in VASP, 2 runs (100 atoms): 495 to 672 s each on 16 vCPUs (AMD EPYC, Intel Xeon)."]}